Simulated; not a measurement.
{"formula": "K2Pu3O6", "space_group": "C2/m", "property": "relaxed structure and formation energy", "method": {"name": "r²SCAN+U (U = 1 eV on Pu)", "program": "dft", "known_error": "On 18 oxides and halides of Np and Pu in our tests, each left out of the fit of its elements' energies, it missed measured formation enthalpies by 0.04 eV per atom on average, but, partly against estimated enthalpies, it put some halides 0.05 to 0.27 too low."}, "notes": ["A learned potential took the relaxation's first steps, and DFT finished it. No distortion of lower symmetry was looked for, except any that an order of spins or orbitals brings, so the crystal may be unstable against one.", "The values with spin–orbit coupling rest on a further run, with no atom moved and the spins started along c. All the others leave it out.", "The hull is built from a list of measured and predicted phases of these elements, in the same method. Most of those were relaxed by a learned potential and then loosely by DFT, which in a few left the potential's cell as it was.", "The energies of the metals with a U, and of O₂, F₂ and Cl₂, each have a shift that is fitted to measured formation enthalpies.", "The density takes Pu's mass number as 244.", "A label such as Pu1 counts that element's sites, in the structure's order.", "The formation energy is relative to bcc K, Pu's fitted energy and O₂'s fitted energy.", "Our list of phases has no other structure of this formula, so none was compared.", "The moments on plutonium are the spins alone, without the orbital moment, which opposes the spin and is usually as large or larger. The real moments on plutonium, and their order, may be quite different, or they may vanish.", "Plutonium has no stable isotope, so this crystal is radioactive.", "Its two gaps alone don't show whether spin–orbit coupling has inverted the bands.", "The formation energy isn't corrected for spin–orbit coupling.", "In our tests on NpO₂ and PuO₂, the gap in r²SCAN+U was 0.9 to 1.4 eV too narrow (against the measured gaps in McCleskey et al., J. Appl. Phys. 113, 013515, 2013).", "With spin–orbit coupling a gap in r²SCAN+U is usually too narrow, unless the bands are inverted, so it needn't be nearer the real one than the gap without.", "r²SCAN+U can choose the wrong magnetic order, or give one to a crystal that really has none."], "caution": "Some of these results are doubtful; see the notes after them.", "structure": {"cell": {"a": 6.229, "b": 10.644, "c": 6.601, "beta": 108.19}, "sites": [["K", "4g", 0, 0.1685, 0], ["Pu", "2c", 0, 0, 0.5], ["Pu", "4h", 0, 0.3351, 0.5], ["O", "4i", 0.2485, 0, 0.322], ["O", "8j", 0.2149, 0.1683, 0.6752]], "relaxed_in": "r²SCAN+U (U = 1 eV on Pu)", "before_relaxation": {"source": "a calculated one from the Alexandria database", "space_group": "C2/m", "cell": {"a": 6.13, "b": 10.608, "c": 6.681, "beta": 107.69}, "sites": [["K", "4g", 0, 0.1672, 0], ["Pu", "2c", 0, 0, 0.5], ["Pu", "4h", 0, 0.3349, 0.5], ["O", "4i", 0.2671, 0, 0.3261], ["O", "8j", 0.2198, 0.1709, 0.673]]}}, "values": {"formation_energy_eV_per_atom": -2.964, "energy_above_hull_meV_per_atom": 52, "band_gap_eV": 0.3, "gap_is_direct": true, "least_direct_gap_eV": 0.3, "density_g_per_cm3": 7.24, "volume_Å3_per_atom": 18.9, "magnetic_order": "ferromagnetic", "kind_of_order_is_decided_in_this_method": false, "net_moment_μB_per_formula_unit": 14.0, "band_gap_with_spin_orbit_eV": 0.19, "dimensions_of_bonding": 3, "is_polar": false, "nearest_neighbours_Å": {"Pu–O": 2.22, "K–O": 2.84}, "neighbours": {"K": "6 O (2 at 2.84, 2 at 2.86 and 2 at 2.90 Å)", "Pu1": "6 O (2 at 2.22 and 4 at 2.32 Å) [PuO₆ octahedron, angles 79 to 101°]", "Pu2": "6 O (2 at 2.31 and 4 at 2.40 Å) [PuO₆ octahedron, angles 77 to 104°]", "O1": "3 Pu (1 at 2.22 and 2 at 2.40 Å) and 2 K at 2.84 Å", "O2": "3 Pu (1 at 2.31, 1 at 2.32 and 1 at 2.40 Å) and 2 K at 2.86 and 2.90 Å"}, "shortest_distances_of_other_pairs_Å": {"Pu–Pu": 3.51, "K–K": 3.56, "K–Pu": 3.75}, "lowest_mixture_of_other_formulas": [{"formula": "KPuO2", "space_group": "R-3m", "share_of_atoms": 0.545, "formation_energy_eV_per_atom": -2.793, "structure_is_from": "Alexandria"}, {"formula": "Pu5O9", "space_group": "P-1", "share_of_atoms": 0.318, "formation_energy_eV_per_atom": -3.58, "structure_is_by_analogy": true}, {"formula": "K2PuO3", "space_group": "C2/c", "share_of_atoms": 0.136, "formation_energy_eV_per_atom": -2.594, "structure_is_by_analogy": true}], "energy_above_that_mixture_meV_per_atom": 52}, "notes_on_the_results": {"notes": ["Through its 6 O, each Pu shares edges with 6 Pu. That count leaves out K.", "The relaxed crystal is itself among the listed phases, one from Alexandria.", "The magnetic order is undecided, since the lowest states are too close to rank with confidence.", "Occupations of the f shells' natural orbitals, out of 1 for each spin, with U = 1 eV on Pu: Pu1, majority 0.99 × 4, 0.31, 0.18, 0.15 and minority 0.11, 0.08 × 2, 0.04, 0.03 × 2, 0.00; Pu2, majority 0.99, 0.98 × 3, 0.93, 0.11, 0.08 and minority 0.07, 0.04 × 2, 0.02 × 3, 0.00. These 5f orbitals are found without spin–orbit coupling, which would mix them, so the real states are combinations of them.", "The electrons with a U may settle in several states, and this is the lowest that a search found in this cell.", "The band gap is direct, at the zone-boundary point k = (0, 1, 0). Both edges of the gap belong to the majority spin. Here k is in the reciprocal axes of the conventional cell."]}, "run_times": {"relaxation_and_ground_state": ["The learned potential PET-OMat, first guess at the structure, which DFT may not use (11 atoms): 7 s on 4 vCPUs (AMD EPYC).", "r²SCAN+U single point, 10 runs (11 atoms, spin-polarised): from 13 s (3×3×3 k-mesh, light settings) to 8.8 min (48 k-points) on 4 vCPUs, summing to 19 min.", "r²SCAN+U single point, 18 runs (spin-polarised): from 27 s (11 atoms, 128 k-points, light settings) to 24 min (22 atoms, 96 k-points) on 16 vCPUs, summing to 56 min.", "r²SCAN+U search for the lowest filling of the orbitals, 2 runs (11 atoms, 18 k-points, spin-polarised, light settings): 15 s to 1.7 min each on 4 vCPUs (AMD EPYC).", "r²SCAN+U relaxation, 3 runs (spin-polarised): from 2.9 min (11 atoms, 100 k-points, 9 steps) to 15 min (22 atoms, 48 k-points, 6 steps) on 16 vCPUs (Intel Xeon), summing to 23 min.", "r²SCAN+U single point with band energies, 3 runs (11 atoms, 192 k-points, spin-polarised): from 42 s (bands at 11 k-points) to 69 s (bands at 193 k-points) on 16 vCPUs (Intel Xeon), summing to 2.8 min.", "r²SCAN+U single point with band energies (11 atoms, 63 k-points, bands at 12 k-points, spin-polarised): 1.8 min on 4 vCPUs (Intel Xeon).", "r²SCAN+U+SOC single point with band energies, 2 runs (11 atoms, 63 k-points): 2.5 min (bands at 12 k-points) and 4.5 min (with a search for the band edges over many further k-points) on 16 vCPUs (Intel Xeon).", "Together these used 25 vCPU-hours."]}}